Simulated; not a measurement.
{"formula": "Sc3IrC4", "space_group": "C2/m", "property": "Mössbauer parameters", "of": {"nucleus": "193Ir"}, "method": {"name": "r²SCAN", "program": "dft", "known_error": "These runs use's own PAW data, which differ from the ground state's."}, "notes": ["Spin–orbit coupling is left out, which can move the gradients at and beside Ir. In our tests it moved some heavy elements' by next to nothing, and Bi's in Bi₂Se₃ by over half.", "The line was fitted to shifts from −2.26 to +0.26 mm/s, so one outside that range may be further off."], "structure": {"cell": {"a": 5.606, "b": 12.229, "c": 5.605, "beta": 104.78}, "sites": [["Sc", "4g", 0, 0.1896, 0], ["Sc", "4h", 0, 0.3087, 0.5], ["Sc", "4i", 0.238, 0, 0.7629], ["Ir", "4i", 0.271, 0, 0.2713], ["C", "8j", 0.081, 0.3713, 0.9186], ["C", "8j", 0.0816, 0.1277, 0.4188]], "relaxed_in": "r²SCAN", "starting_structure": "a measured one from the Crystallography Open Database"}, "values": {"sites": {"Ir": {"isomer_shift_mm_per_s": 0.3, "quadrupole_splitting_mm_per_s": 2.7, "Vzz_1e21_V_per_m2": 17.2, "asymmetry": 0.31, "Vzz_axis": "at 87° to its shortest bond (to C)"}}}, "ground_state": {"method": "r²SCAN", "program": "dft", "energy_above_hull_meV_per_atom": 0, "magnetic_order": "none"}, "notes_on_the_results": {"notes": ["The parameters are for atoms at rest. Velocities are for the γ ray of 73 keV. The splitting has the sign of eQVzz, for the ground level's tabulated quadrupole moment Q of +751 mb (Stone, IAEA, INDC(NDS)-0833, 2021).", "By Löwdin's projections in the DFT code, Ir's d orbitals hold 7.75 electrons, and dxy + dx²−y² − (dxz + dyz)/2 − dz² is −0.28, with z along the axis of Vzz. These counts move charge from anions to cations, so they compare only between sites with like neighbours, and to about 0.03 electron. A positive imbalance makes Vzz more positive, but uneven p orbitals, which aren't counted, often outweigh it.", "The isomer shift is against Ir metal, from the density at the nucleus by a straight line that is fitted to the measured shifts of 7 sites. So few sites make the known error itself unsure, and five of them are complex ions, which we calculated in salts of our own choice."]}, "run_times": {"this_property": ["r²SCAN single point with electric field gradients (16 atoms, 1,080 k-points): 2.2 min on 4 vCPUs (Intel Xeon).", "r²SCAN single point with electric field gradients on a coarser k-mesh as a check (16 atoms, 480 k-points): 70 s on 4 vCPUs (Intel Xeon).", "r²SCAN single point (16 atoms, 480 k-points): 20 s on 16 vCPUs (AMD EPYC).", "Together these used 19 vCPU-minutes."]}}